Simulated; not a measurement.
{"formula": "Sr2InSn", "space_group": "P4/mmm", "property": "relaxed structure and formation energy", "method": {"name": "r²SCAN", "program": "dft", "known_error": "On alloys and other crystals with few anions or none in our tests, it missed measured formation enthalpies by 0.05 eV per atom and volumes by 1.5% on average. Its competing phases and elements may have used any of our builds. Put on one zero, their energies agreed within 0.13 meV per atom in nine of ten, but about one magnetic run in fifty ended in another state."}, "notes": ["The values with spin–orbit coupling rest on a further run, with no atom moved. All the others leave it out.", "The hull is built from a list of measured and predicted phases of these elements, in the same method. Most of those were relaxed by a learned potential and then loosely by DFT, which in a few left the potential's cell as it was.", "The states at the Fermi level are averaged over about 0.1 eV.", "The formation energy is relative to fcc Sr (ferromagnetic in r²SCAN, unlike the real metal; the moments lower that metal by about 8 meV per Sr atom), tetragonal In and grey Sn.", "r²SCAN puts grey tin, the reference for Sn, about 0.1 eV per atom too far below white tin, the metal (against the real difference in Mehl et al., arXiv:2010.07168). So a metal's formation energy can be about 0.1 eV too high for each Sn atom, as our fit to measured intermetallics also finds, with a wide scatter. That changes its energy above the hull only where elemental Sn is a competing phase."], "caution": "Some of these results are doubtful; see the notes after them.", "values": {"formation_energy_eV_per_atom": -0.601, "energy_above_hull_meV_per_atom": 115, "cohesive_energy_eV_per_atom": 2.91, "band_gap_eV": 0.0, "states_at_fermi_level_per_eV_per_atom": 0.44, "unenhanced_sommerfeld_coefficient_mJ_per_K2_per_mol_of_atoms": 1.04, "density_g_per_cm3": 5.11, "volume_Å3_per_atom": 33.21, "magnetic_order": "none", "formation_energy_with_spin_orbit_eV_per_atom": -0.605, "band_gap_with_spin_orbit_eV": 0.0, "states_at_fermi_level_with_spin_orbit_per_eV_per_atom": 0.44, "dimensions_of_bonding": 3, "is_polar": false, "nearest_neighbours_Å": {"Sr–In": 3.51, "Sr–Sn": 3.51}, "neighbours": {"Sr": "4 In at 3.51 Å, 4 Sn at 3.51 Å and 6 Sr (4 at 4.05 and 2 at 4.06 Å)", "In": "8 Sr at 3.51 Å [cube]", "Sn": "8 Sr at 3.51 Å [cube]"}, "lowest_mixture_of_other_formulas": [{"formula": "Sr4InSn3", "space_group": "Pmm2", "share_of_atoms": 0.4, "formation_energy_eV_per_atom": -0.761, "structure_is_by_analogy": true}, {"formula": "SrIn2", "space_group": "P6_3/mmc", "share_of_atoms": 0.3, "formation_energy_eV_per_atom": -0.621, "structure_is_from": "the Materials Project"}, {"formula": "Sr2Sn", "space_group": "Pnma", "share_of_atoms": 0.3, "formation_energy_eV_per_atom": -0.753, "structure_is_from": "the Materials Project"}], "energy_above_that_mixture_meV_per_atom": 115}, "structure": {"cell": {"a": 5.722, "c": 4.058}, "sites": [["Sr", "2e", 0, 0.5, 0.5], ["In", "1a", 0, 0, 0], ["Sn", "1c", 0.5, 0.5, 0]], "relaxed_in": "r²SCAN", "before_relaxation": {"source": "a calculated one from the Alexandria database", "space_group": "P4/mmm", "cell": {"a": 5.495, "c": 4.433}, "sites": [["Sr", "2e", 0, 0.5, 0.5], ["In", "1a", 0, 0, 0], ["Sn", "1c", 0.5, 0.5, 0]]}}, "notes_on_the_results": {"notes": ["DFT reaches this structure both by itself and after a learned potential has taken the relaxation's first steps. No distortion of lower symmetry was looked for, except any that an order of spins or orbitals brings, so the crystal may be unstable against one.", "Another structure of this formula, one from Alexandria in space group P2_1/m, lies 105 meV per atom below the crystal. That structure has a formation energy of −0.706 eV per atom and 35.6 Å³ per atom, and is listed with 8 atoms in its primitive cell. On its own mesh of k-points, that structure's gap is zero in r²SCAN.", "No lower state came from starting with parallel or opposed spins."]}, "run_times": {"relaxation_and_ground_state": ["The learned potential PET-MAD, first guess at the structure, which DFT may not use (4 atoms): 9 s on 4 vCPUs (Intel Xeon).", "r²SCAN single point, 11 runs: from 8 s (4 atoms, 250 k-points, light settings) to 30 s (8 atoms, 160 k-points, spin-polarised, light settings) on 4 vCPUs (Intel Xeon), summing to 3.0 min.", "r²SCAN relaxation, 3 runs (4 atoms): from 12 s (108 k-points, 3 steps) to 22 s (300 k-points, 5 steps) on 4 vCPUs (Intel Xeon), summing to 46 s.", "r²SCAN relaxation (4 atoms, 1,568 k-points, 9 steps): 23 s on 16 vCPUs (Intel Xeon).", "r²SCAN single point with band energies (4 atoms, 320 k-points, bands at 176 k-points): 9 s on 4 vCPUs (Intel Xeon).", "r²SCAN single point with density of states (4 atoms, 1,024 k-points): 26 s on 4 vCPUs (Intel Xeon).", "r²SCAN+SOC single point with density of states (4 atoms, 1,024 k-points): 26 s on 16 vCPUs (Intel Xeon).", "Together these used 31 vCPU-minutes."]}}